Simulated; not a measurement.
{"formula": "CuSO4", "space_group": "Pnma", "property": "the electronic and static permittivities, Born charges and optical vibrations at Γ", "method": {"name": "the dielectric response, starting from the crystal as relaxed in revPBE", "program": "our DFT code", "run_in": "revPBE", "as_run": ["Our DFT code calculated the response to a field and the vibrations at Γ by perturbation theory in revPBE, for the relaxed crystal, in its magnetic order and averaged over that order's domains."], "by_quantity": ["birefringence: revPBE, of the electrons alone, at long wavelengths; in size", "refractive index: revPBE, of the electrons alone, at long wavelengths"], "in_general": "Perturbation theory gives the electronic permittivity and, except in most magnets, the Born charges. Where it can't take the ground state's functional, another stands in. Harmonic vibrations give the ions' part. Against measurements, r²SCAN's electronic permittivity was typically 5% off (HSE06's 2%), at worst 31% high or 66% low, and the top frequency 3%. Across 120 crystals, r²SCAN's static permittivity was typically 4% off below 20, and 21% above. Our DFT code gives the electrons' response and force constants. A repeat uses VASP. Our own scripts take slopes where runs give only forces or Berry phases, impose symmetry and sum rules, find the modes, and apply Gonze and Lee's formulas.", "caveats": ["In our tests r²SCAN's ε∞ was 7% above measurement in GaAs, but 29% in Cu₂O, whose band edge has d states."]}, "notes": ["Our DFT code calculated the response to a field and the vibrations at Γ by perturbation theory in revPBE, for the relaxed crystal, in its magnetic order and averaged over that order's domains."], "caution": "Some of these results are doubtful; see the notes after them.", "values": {"electronic_permittivity": 6.59, "static_permittivity": 10.5, "refractive_index": 2.567, "birefringence": 0.545, "lowest_optical_vibration_at_Γ_in_cm⁻¹": 47, "highest_vibration_at_Γ_without_the_longitudinal_shift_in_cm⁻¹": 1216, "highest_vibration_at_Γ_with_the_longitudinal_shift_in_cm⁻¹": 1243}, "structure": {"cell": {"a": 8.196, "b": 7.19, "c": 5.425}, "sites": [["Cu", "4a", 0, 0, 0], ["S", "4c", 0.1925, 0.25, 0.3711], ["O", "4c", 0.0911, 0.25, 0.5901], ["O", "4c", 0.3793, 0.25, 0.4372], ["O", "8d", 0.1754, 0.0771, 0.2162]], "relaxed_in": "revPBE", "starting_structure": "a measured one from the Crystallography Open Database"}, "notes_on_the_results": {"notes": ["Electronic permittivity ε∞, with the ions held: 7.10 along a, 7.70 along b and 4.97 along c, with a mean of 6.59. Well below the gap and above the vibrations, the mean gives a refractive index of 2.567, and the birefringence is 0.545. In revPBE, whose gaps are usually too narrow, the least direct gap is only 0.69 eV, so the index and the figures that follow from it may be too large. In our tests r²SCAN's ε∞ was 7% above measurement in GaAs, but 29% in Cu₂O, whose band edge has d states.", "Born charges in e, as means over directions: Cu +2.20 (principal values +1.33, +2.26 and +3.01), S +4.14 (principal values +3.29, +3.93 and +5.21), O1 −1.31 (principal values −2.02, −0.96 and −0.95), O2 −1.85 (principal values −3.36, −1.58 and −0.61), O3 −1.59 (principal values −3.26, −0.85 and −0.67).", "Static permittivity, with the ions free and the cell held: 10.1 along a, 11.9 along b and 9.62 along c, with a mean of 10.5. Of the 3.96 that the ions add to the mean, 0.71 comes from the vibration at 105 cm⁻¹ (kinetic energy 63% O and 32% Cu), 0.57 from that at 198 cm⁻¹ (57% Cu and 35% O) and 0.34 from that at 777 cm⁻¹ (66% O and 34% S). The lowest vibration that adds 0.1 or more is at 61 cm⁻¹ (67% Cu and 31% O), and adds 0.32. The polar vibrations' mean frequency, weighted by what each adds and taken over inverse squares, is 140 cm⁻¹.", "Optical vibrations at Γ, without the longitudinal shift, run from 47 to 1216 cm⁻¹, and number 69. The lowest one's kinetic energy is 65% Cu and 35% O, and the highest one's 58% O and 42% S. With the field that a long polar wave brings, the highest frequency in any direction is 1243 cm⁻¹."], "on_the_method": {"caveats": ["In revPBE, whose gaps are usually too narrow, the least direct gap is only 0.69 eV, so the index and the figures that follow from it may be too large."]}}, "run_times": {"this_calculation": ["Our DFT code, revPBE DFPT Γ-point phonons, permittivity and Born charges with their ground state (24 atoms, 120 k-points, 960-point k-mesh for the field's response in a reduced basis, spin-polarised): 27 min on 32 vCPUs (Intel Xeon)."]}}